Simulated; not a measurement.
{"formula": "HfS2", "space_group": "R-3m", "property": "dielectric response", "method": {"name": "r²SCAN perturbation theory for the field, and r²SCAN+rVV10 finite displacements for the vibrations, at 0 K", "program": "dft", "known_error": "In our tests against measurements, in r²SCAN, electronic permittivities over 5, in transition metals' compounds, were typically 16% too high (12 crystals), and static ones from 20 to 40 were 16% off (20, mostly measured at room temperature)."}, "notes": ["In our tests on crystals that have gaps under 1.5 eV and no Pb or Bi, the electronic permittivity was up to 40% off.", "The indices and the reflectance, at normal incidence, hold well below the gap and above the vibrations, and the polarisability is by Clausius and Mossotti's relation. A single permittivity is a mean over directions, and the single index and the reflectance follow from the mean electronic permittivity. The principal indices are listed lowest first, and the birefringence is their spread.", "Tensors have x along a and y in the plane of a and b, and a Born tensor is that of the atom at its site's listed position, with a row for each direction of the field. An element's sites are numbered in the structure's order.", "The listed frequencies are harmonic, at Γ and transverse, with each degenerate set given once. Stability away from Γ wasn't calculated.", "The values leave out spin–orbit coupling.", "The remaining notes are on the crystal's structure and ground state.", "The gap in r²SCAN+rVV10 is typically 20 to 30% too narrow, by our tests."], "caution": "Some of these results are doubtful; see the notes after them.", "values": {"static_permittivity": 25.5, "electronic_permittivity": 7.36, "ionic_permittivity": 18.1, "refractive_index": 2.71, "principal_refractive_indices": [2.149, 2.955, 2.955], "birefringence": 0.806, "reflectance_below_the_gap": 0.213, "electronic_polarisability_Å3_per_formula_unit": 11.0, "static_permittivity_tensor": [[35.6, 0, 0], [0, 35.6, 0], [0, 0, 5.22]], "electronic_permittivity_tensor": [[8.73, 0, 0], [0, 8.73, 0], [0, 0, 4.62]], "born_charges_e": [{"site": "Hf", "mean": 4.99, "tensor": [[6.52, 0, 0], [0, 6.52, 0], [0, 0, 1.93]]}, {"site": "S1", "mean": -2.51, "tensor": [[-3.27, 0, 0], [0, -3.27, 0], [0, 0, -0.99]]}, {"site": "S2", "mean": -2.48, "tensor": [[-3.25, 0, 0], [0, -3.25, 0], [0, 0, -0.94]]}], "infrared_active_frequencies_cm-1": [156, 262, 309, 327], "permittivity_that_each_adds": [17.9, 0.0, 0.2, 0.0], "other_optical_frequencies_cm-1": [20, 44, 161, 264, 333, 335], "highest_polar_longitudinal_frequency_cm-1": 328}, "measured": ["Measured on HfS2 (P-3m1): electronic permittivity 6.2 (in the basal plane).", "Measured on HfS2 (CdI2 type, P-3m1): electronic permittivity 5.3 (in the basal plane, 298 K, infrared reflectance).", "Measured on HfS2 (1T, P-3m1): highest zone-centre phonon 340.2 cm⁻¹ (300 K, Raman scattering).", "Measured on HfS2 (P-3m1): highest zone-centre phonon 338 cm⁻¹ (Raman at room temperature).", "Measured on HfS2 (P-3m1): highest zone-centre phonon 336 cm⁻¹ (single crystal, Raman scattering).", "Measured on HfS2 (P-3m1): refractive index 2.49.", "Measured on HfS2 (CdI2 type, P-3m1): static permittivity 23.1 (in the basal plane, 298 K, from oscillator fit to reflectance, infrared reflectance).", "Measured on HfS2 (CdI2 type, P-3m1): static permittivity 20.5 (in the basal plane, 298 K, from oscillator fit to reflectance, infrared reflectance)."], "structure": {"cell": {"a": 3.632, "c": 35.655}, "sites": [["Hf", "6c", 0, 0, 0.0824], ["S", "6c", 0, 0, 0.2106], ["S", "6c", 0, 0, 0.3755]], "relaxed_in": "r²SCAN+rVV10", "starting_structure": "a calculated one from the Alexandria database"}, "ground_state": {"method": "r²SCAN+rVV10", "program": "dft", "energy_above_hull_meV_per_atom": 0, "magnetic_order": "none"}, "notes_on_the_results": {"notes": ["Of the 18.1 that the ions add to the mean permittivity, 17.9 comes from the vibration at 156 cm⁻¹ (kinetic energy 74% S and 26% Hf). The polar vibrations' mean frequency, weighted by what each adds and taken over inverse squares, is 157 cm⁻¹.", "The lowest optical vibration's kinetic energy is 76% Hf and 24% S, and the highest one's 100% S.", "The lowest vibration at Γ, at 20 cm⁻¹, is too near zero to tell whether the crystal would distort.", "The structure's symmetry forbids piezoelectricity."]}, "run_times": {"this_property": ["r²SCAN+rVV10 finite-difference Γ-point phonons with their ground state (6 atoms, 128 k-points): 13 s on 16 vCPUs (AMD EPYC).", "r²SCAN DFPT permittivity and Born charges with their ground state (6 atoms, 128 k-points, 128-point k-mesh for the density and further k-points of its own for the field's response): 44 s on 4 vCPUs (AMD EPYC).", "Together these used 6.4 vCPU-minutes."]}}